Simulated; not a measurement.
{"material": "amorphous Al₆₄Y₁₈Si₁₁Ti₇ oxide", "family": "amorphous high-κ oxides", "design": {"base": "Al", "second": "Si", "second_percent": 11, "third": "Ti", "third_percent": 7, "fourth": "Y", "fourth_percent": 18, "nitrogen": 0}, "nominal_atomic_percent": {"Al": 24.71, "O": 61.39, "Si": 4.25, "Ti": 2.7, "Y": 6.95}, "method": "One cell of this glass, which learned potentials quenched from the melt and DFT then relaxed. One cell's values scatter about the glass's. Springs kept the hot anions from pairing. So fast a quench leaves more disorder than a real glass has, and the composition may really crystallise or unmix. VASP then calculated the cells in r²SCAN+rVV10 at one k-point, without spin. A cell counts as relaxed if no force is over 0.15 eV/Å. A learned potential proposes how the ions follow a strain or a field, and directions in which it slides are pinned. That can leave one cell's modulus a fifth too high. The moduli are Voigt's averages, an upper bound. Neighbours are counted within 1.32 times the cation's usual distance to its three nearest anions, and their means are over the cations. The mean bond length averages each kind of bond's median. The formation energy is from the elements' crystals and molecules, whose runs had their own cutoff and k-meshes, with no correction. The electrons' responses are plain r²SCAN's. The spectrum is of independent electrons on a finer mesh, with the empty bands raised by HSE06's shift. Tauc's line is fitted where α is 30,000 to 100,000 per cm, and no gap is given where it ends well below the cells' lowest transitions. The index is at 633 nm, from ε∞ in a finite field, with that spectrum's dispersion.", "check_against_measurements": {"summary": "Against measurements on dense films and bulk glasses of oxides and oxynitrides, this method's mean error, and its root-mean-square error in a change, were: density 1% low and 5% (45 cases); Young's modulus 18% low and 21% (29 cases); index 1% high and 3% (34 cases); dielectric constant κ 3% low and 37% (76 cases); Tauc gap 13% low and 23% (31 cases, and 1 with no value). Over amorphous materials of all sorts, they were 1% high and 2% for 50 bond lengths, and 1% high and 13% for 53 coordination numbers. No formation energy or thermal conductivity was compared.", "properties": {"density": {"bar": "met", "least_change_taken_as_resolved": "12%"}, "Young's modulus": {"bar": "missed, with an error in a change of 21% (23% among films), against a bar of 11% and 64% for predicting no change", "least_change_taken_as_resolved": "26%"}, "refractive index": {"bar": "missed, with an error in a change of 4.1% among films, against a bar of 3.5% and 19% for predicting no change", "least_change_taken_as_resolved": "7%"}, "dielectric constant κ": {"bar": "missed, with an error in a change of 37% (45% among films), against a bar of 15% and 90% for predicting no change", "least_change_taken_as_resolved": "57%"}, "Tauc gap": {"bar": "missed, with an error in a change of 23%, against a bar of 9% and 39% for predicting no change", "least_change_taken_as_resolved": "26%"}, "mean bond length": {"bar": "missed, with an error in a change of 2.7% among films, against a bar of 2% and 22% for predicting no change", "least_change_taken_as_resolved": "4%"}, "mean coordination number": {"bar": "missed, with an error in a change of 13% (15% among films), against a bar of 10% and 69% for predicting no change", "least_change_taken_as_resolved": "17%"}}}, "atoms_in_the_cell": {"Al": 25, "O": 62, "Si": 4, "Ti": 3, "Y": 7}, "density_g_per_cm3": 3.456, "youngs_modulus_gpa": 114.338, "mean_coordination": 4.692, "mean_bond_length_angstrom": 1.893, "formation_energy_ev_per_atom": -3.327, "static_dielectric_constant": 10.641, "refractive_index": 1.745, "tauc_gap_ev": 5.096, "bulk_modulus_gpa": 93.239, "shear_modulus_gpa": 44.125, "electronic_dielectric_constant": 2.982, "hse06_gap_between_levels_at_gamma_ev": 4.985, "failures": [], "structure_from_the_learned_potential": {"cubic_cell_side_angstrom": 10.699, "positions_angstrom": {"Al": [[9.465, 9.467, 6.937], [6.785, 4.684, 4.348], [7.375, 3.34, 9.008], [6.877, 1.881, 2.539], [4.557, 2.844, 3.962], [10.311, 4.901, 8.615], [3.243, 10.537, 1.091], [5.224, 6.947, 0.757], [2.003, 8.695, 4.185], [7.764, 7.052, 2.669], [8.134, 3.989, 1.428], [3.502, 2.898, 1.548], [2.682, 6.635, 5.555], [5.969, 0.451, 5.212], [0.237, 0.335, 8.9], [10.069, 7.75, 9.372], [7.712, 5.897, 10.263], [2.833, 0.769, 5.464], [3.847, 8.835, 9.506], [7.878, 0.919, 7.875], [8.974, 3.672, 6.343], [10.571, 7.011, 2.426], [9.538, 9.219, 3.747], [1.824, 3.721, 4.331], [1.92, 9.204, 7.235]], "O": [[4.456, 1.338, 4.913], [1.92, 3.8, 0.684], [6.868, 1.492, 9.35], [0.421, 10.2, 7.34], [7.02, 7.411, 6.856], [4.122, 6.525, 6.526], [9.872, 4.154, 1.001], [6.243, 0.606, 6.899], [5.283, 4.015, 5.016], [1.584, 1.191, 9.563], [2.62, 1.364, 1.692], [0.453, 8.427, 3.37], [3.331, 2.511, 7.878], [5.381, 8.994, 8.631], [8.03, 9.704, 8.204], [10.251, 10.646, 1.357], [6.662, 6.419, 3.963], [6.078, 8.018, 1.932], [1.859, 9.477, 1.163], [3.161, 10.448, 6.857], [7.286, 1.315, 4.318], [8.141, 2.71, 7.521], [8.812, 0.427, 6.352], [10.115, 4.903, 6.871], [5.163, 2.338, 2.397], [3.919, 10.466, 10.181], [0.632, 3.411, 3.03], [1.823, 2.12, 5.009], [4.131, 2.787, 10.534], [5.951, 9.613, 4.243], [10.505, 7.851, 0.857], [3.342, 7.541, 4.141], [9.523, 2.623, 5.066], [2.163, 4.991, 5.449], [5.793, 3.962, 8.418], [6.721, 0.079, 1.923], [3.197, 3.627, 3.198], [8.343, 7.524, 9.771], [2.421, 8.349, 8.658], [10.693, 9.451, 9.805], [4.283, 9.874, 2.286], [3.428, 4.952, 9.168], [8.602, 4.797, 9.137], [2.1, 10.407, 4.244], [7.838, 4.794, 5.686], [0.319, 6.266, 9.476], [1.647, 8.059, 5.884], [9.339, 6.42, 3.52], [3.804, 7.734, 0.153], [4.486, 5.335, 0.99], [9.373, 1.016, 9.094], [0.798, 3.663, 8.855], [8.43, 8.672, 2.575], [1.073, 5.81, 1.944], [6.07, 6.513, 9.92], [9.148, 8.759, 5.352], [7.868, 5.889, 1.331], [8.175, 2.137, 1.373], [7.3, 3.716, 2.999], [9.865, 7.85, 7.62], [9.705, 0.281, 3.913], [6.918, 4.02, 10.688]], "Si": [[8.852, 1.198, 4.94], [0.344, 9.39, 0.726], [5.812, 9.571, 2.537], [0.622, 4.252, 1.629]], "Ti": [[2.247, 2.856, 9.392], [4.988, 4.406, 10.132], [6.988, 8.177, 8.473]], "Y": [[5.452, 7.638, 5.254], [9.059, 6.622, 5.87], [4.178, 4.395, 7.031], [4.776, 0.93, 8.528], [2.259, 6.207, 10.544], [8.289, 0.395, 0.221], [0.88, 1.12, 2.986]]}}, "structure_relaxed_by_dft": {"cubic_cell_side_angstrom": 10.693, "positions_angstrom": {"Al": [[9.449, 9.456, 6.931], [6.776, 4.684, 4.35], [7.372, 3.333, 9.008], [6.869, 1.878, 2.538], [4.548, 2.843, 3.959], [10.305, 4.892, 8.61], [3.242, 10.529, 1.09], [5.229, 6.938, 0.774], [2.009, 8.703, 4.173], [7.768, 7.043, 2.672], [8.129, 3.984, 1.433], [3.499, 2.885, 1.543], [2.681, 6.645, 5.55], [5.962, 0.455, 5.219], [0.236, 0.342, 8.886], [10.068, 7.747, 9.381], [7.705, 5.887, 10.26], [2.829, 0.776, 5.467], [3.857, 8.826, 9.498], [7.871, 0.913, 7.871], [8.97, 3.664, 6.339], [10.566, 7.016, 2.411], [9.539, 9.213, 3.74], [1.814, 3.729, 4.327], [1.908, 9.199, 7.235]], "O": [[4.452, 1.339, 4.913], [1.917, 3.793, 0.676], [6.866, 1.492, 9.356], [0.41, 10.194, 7.33], [7.031, 7.394, 6.858], [4.115, 6.53, 6.534], [9.862, 4.158, 0.986], [6.236, 0.604, 6.909], [5.275, 4.014, 5.015], [1.598, 1.171, 9.557], [2.605, 1.359, 1.681], [0.46, 8.433, 3.352], [3.318, 2.519, 7.874], [5.385, 8.962, 8.619], [8.027, 9.698, 8.2], [10.265, 10.65, 1.354], [6.667, 6.422, 3.97], [6.079, 8.012, 1.943], [1.876, 9.453, 1.124], [3.152, 10.439, 6.856], [7.273, 1.316, 4.318], [8.13, 2.704, 7.517], [8.8, 0.42, 6.347], [10.115, 4.891, 6.867], [5.152, 2.329, 2.392], [3.948, 10.453, 10.183], [0.622, 3.418, 3.026], [1.831, 2.136, 5.021], [4.122, 2.785, 10.52], [5.947, 9.611, 4.251], [10.506, 7.844, 0.831], [3.352, 7.553, 4.144], [9.52, 2.618, 5.061], [2.155, 5.005, 5.437], [5.786, 3.954, 8.42], [6.719, 0.076, 1.928], [3.186, 3.622, 3.191], [8.34, 7.512, 9.777], [2.416, 8.349, 8.664], [10.675, 9.455, 9.79], [4.276, 9.871, 2.29], [3.428, 4.958, 9.167], [8.593, 4.797, 9.126], [2.094, 10.415, 4.243], [7.836, 4.786, 5.684], [0.325, 6.257, 9.458], [1.639, 8.067, 5.877], [9.347, 6.41, 3.515], [3.821, 7.728, 0.154], [4.494, 5.323, 1.001], [9.365, 1.018, 9.086], [0.783, 3.639, 8.847], [8.45, 8.653, 2.553], [1.073, 5.813, 1.927], [6.062, 6.497, 9.926], [9.134, 8.752, 5.342], [7.855, 5.879, 1.336], [8.173, 2.135, 1.375], [7.287, 3.713, 3.0], [9.846, 7.842, 7.625], [9.693, 0.278, 3.903], [6.916, 4.016, 10.684]], "Si": [[8.842, 1.194, 4.933], [0.351, 9.389, 0.714], [5.806, 9.565, 2.546], [0.621, 4.254, 1.619]], "Ti": [[2.237, 2.845, 9.388], [4.983, 4.41, 10.129], [7.001, 8.166, 8.474]], "Y": [[5.457, 7.64, 5.274], [9.066, 6.611, 5.865], [4.166, 4.403, 7.034], [4.773, 0.959, 8.545], [2.256, 6.226, 10.528], [8.292, 0.391, 0.225], [0.873, 1.13, 2.996]]}}, "run_times": ["melt and quench on the learned potential PET-MAD-S 1.6 (with VASP's single points, to correct its pressure), 6 runs (101 atoms): 3,012 to 7,592 s each on 4 vCPUs (AMD EPYC, Intel Xeon).", "r²SCAN+rVV10 relaxation in VASP, 6 runs (101 atoms): 263 to 1,349 s each on 16 vCPUs (AMD EPYC, Intel Xeon).", "r²SCAN response to a field in VASP, 4 runs (101 atoms): 746 to 1,337 s each on 16 vCPUs (AMD EPYC, Intel Xeon).", "r²SCAN+rVV10 force constants in VASP, 4 runs (101 atoms): 400 to 896 s each on 16 vCPUs (AMD EPYC, Intel Xeon).", "r²SCAN+rVV10 elastic constants in VASP, 6 runs (101 atoms): 685 to 1,160 s each on 16 vCPUs (AMD EPYC).", "HSE06 levels in VASP, 4 runs (101 atoms): 110 to 180 s each on 16 vCPUs (AMD EPYC, Intel Xeon).", "r²SCAN optical spectrum in VASP, 4 runs (101 atoms): 533 to 979 s each on 16 vCPUs (AMD EPYC)."]}